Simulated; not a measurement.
{"formula": "Ca2BiO2(AsO4)", "space_group": "Cmc2_1", "property": "Raman spectrum", "method": {"name": "harmonic modes at Γ, from force constants, Born charges and Raman tensors by perturbation theory in r²SCAN, with Placzek's formula for a powder's areas at 532 nm and 300 K, off resonance", "program": "The DFT code, with our own scripts for the modes, their symmetries and their areas", "known_error": "In our tests on 40 insulators, half of 110 measured Raman lines were met within 1.4%, and nine in ten within 7%; the line of largest area was the one that is measured strongest in 8 of 10 crystals (whose spectra we took from memory), and no efficiency was set against a measured one."}, "notes": ["Strongest means of largest area. Widths aren't calculated, and a narrow line may stand taller.", "Only a few kinds of bond are examined in naming a mode's motion, so it may also stretch others.", "The vibrations are calculated without spin–orbit coupling, which can shift them with such heavy atoms.", "The remaining notes are on the crystal's structure and ground state.", "With spin–orbit coupling a gap in r²SCAN is usually too narrow, so it needn't be nearer the real one than the gap without."], "caution": "Some of these results are doubtful; see the notes after them.", "values": {"lines_allowed_by_symmetry": 57, "strongest_line_cm-1": 813, "strongest_line_percent_of_area": 18, "strongest_line_efficiency_1e-9_per_cm_per_sr": 99, "total_efficiency_1e-9_per_cm_per_sr": 550, "lines": [{"frequency_cm-1": 70, "symmetry": "A2", "area_percent_of_strongest": 8, "kinetic_energy_and_motion": "Bi 72%"}, {"frequency_cm-1": 80, "symmetry": "A1", "area_percent_of_strongest": 4, "kinetic_energy_and_motion": "Bi 44%, O 27%, As 22%"}, {"frequency_cm-1": 91, "symmetry": "B1", "area_percent_of_strongest": "<1", "kinetic_energy_and_motion": "Bi 34%, O 32%, As 24%"}, {"frequency_cm-1": 101, "symmetry": "B2", "area_percent_of_strongest": "<1", "kinetic_energy_and_motion": "Bi 46%, As 24%, O 19%"}, {"frequency_cm-1": 119, "symmetry": "A2", "area_percent_of_strongest": 3, "kinetic_energy_and_motion": "As 34%, O 33%, Bi 19%"}, {"frequency_cm-1": 123, "symmetry": "B2", "area_percent_of_strongest": 3, "kinetic_energy_and_motion": "As 33%, Ca 28%, O 24%; shifts AsO₄ groups"}, {"frequency_cm-1": 124, "symmetry": "A1", "area_percent_of_strongest": 26, "kinetic_energy_and_motion": "As 40%, O 39%; shifts AsO₄ groups"}, {"frequency_cm-1": 131, "symmetry": "B1", "area_percent_of_strongest": 2, "kinetic_energy_and_motion": "Ca 68%, O 32%"}, {"frequency_cm-1": 138, "symmetry": "A2", "area_percent_of_strongest": "<1", "kinetic_energy_and_motion": "O 78%; turns AsO₄ groups"}, {"frequency_cm-1": 139, "symmetry": "A1", "area_percent_of_strongest": 78, "kinetic_energy_and_motion": "Bi 81%"}, {"frequency_cm-1": 146, "symmetry": "A2", "area_percent_of_strongest": 8, "kinetic_energy_and_motion": "Ca 67%, O 21%"}, {"frequency_cm-1": 149, "symmetry": "B2", "area_percent_of_strongest": 17, "kinetic_energy_and_motion": "Bi 74%"}, {"frequency_cm-1": 152, "symmetry": "A1", "area_percent_of_strongest": 8, "kinetic_energy_and_motion": "O 64%, Ca 21%"}, {"frequency_cm-1": 158, "symmetry": "B1", "area_percent_of_strongest": "<1", "kinetic_energy_and_motion": "Ca 51%, O 48%"}, {"frequency_cm-1": 176, "symmetry": "B1", "area_percent_of_strongest": 2, "kinetic_energy_and_motion": "O 51%, Ca 33%"}, {"frequency_cm-1": 177, "symmetry": "B2", "area_percent_of_strongest": 4, "kinetic_energy_and_motion": "Ca 56%, As 23%, O 20%"}, {"frequency_cm-1": 181, "symmetry": "A2", "area_percent_of_strongest": "<1", "kinetic_energy_and_motion": "O 54%, Ca 45%"}, {"frequency_cm-1": 193, "symmetry": "A1", "area_percent_of_strongest": 20, "kinetic_energy_and_motion": "Ca 45%, O 42%"}, {"frequency_cm-1": 214, "symmetry": "A1", "area_percent_of_strongest": 4, "kinetic_energy_and_motion": "Ca 65%, O 26%"}, {"frequency_cm-1": 217, "symmetry": "A2", "area_percent_of_strongest": 1, "kinetic_energy_and_motion": "O 47%, Ca 45%"}, {"frequency_cm-1": 220, "symmetry": "B2", "area_percent_of_strongest": 2, "kinetic_energy_and_motion": "O 96%; turns AsO₄ groups"}, {"frequency_cm-1": 228, "symmetry": "B1", "area_percent_of_strongest": 2, "kinetic_energy_and_motion": "O 81%, Ca 17%; turns AsO₄ groups"}, {"frequency_cm-1": 233, "symmetry": "A2", "area_percent_of_strongest": "<1", "kinetic_energy_and_motion": "Ca 75%, O 25%"}, {"frequency_cm-1": 247, "symmetry": "B2", "area_percent_of_strongest": 7, "kinetic_energy_and_motion": "Ca 79%"}, {"frequency_cm-1": 265, "symmetry": "B2", "area_percent_of_strongest": 2, "kinetic_energy_and_motion": "Ca 83%"}, {"frequency_cm-1": 270, "symmetry": "B1", "area_percent_of_strongest": "<1", "kinetic_energy_and_motion": "Ca 66%, O 25%"}, {"frequency_cm-1": 272, "symmetry": "A1", "area_percent_of_strongest": 3, "kinetic_energy_and_motion": "O 89%; stretches Bi–O"}, {"frequency_cm-1": 287, "symmetry": "A1", "area_percent_of_strongest": 22, "kinetic_energy_and_motion": "Ca 60%, O 35%"}, {"frequency_cm-1": 295, "symmetry": "B1", "area_percent_of_strongest": 3, "kinetic_energy_and_motion": "O 67%, Ca 30%"}, {"frequency_cm-1": 303, "symmetry": "B2", "area_percent_of_strongest": 13, "kinetic_energy_and_motion": "O 96%; bends AsO₄ groups"}, {"frequency_cm-1": 306, "symmetry": "A1", "area_percent_of_strongest": 5, "kinetic_energy_and_motion": "O 74%, Ca 22%"}, {"frequency_cm-1": 311, "symmetry": "A2", "area_percent_of_strongest": 2, "kinetic_energy_and_motion": "O 84%, Ca 16%; stretches Bi–O"}, {"frequency_cm-1": 335, "symmetry": "A1", "area_percent_of_strongest": 2, "kinetic_energy_and_motion": "O 77%, Ca 21%"}, {"frequency_cm-1": 356, "symmetry": "A2", "area_percent_of_strongest": "<1", "kinetic_energy_and_motion": "O 95%"}, {"frequency_cm-1": 364, "symmetry": "B2", "area_percent_of_strongest": 5, "kinetic_energy_and_motion": "O 72%, As 22%; bends AsO₄ groups"}, {"frequency_cm-1": 369, "symmetry": "A1", "area_percent_of_strongest": 21, "kinetic_energy_and_motion": "O 76%, As 19%; bends AsO₄ groups"}, {"frequency_cm-1": 369, "symmetry": "B1", "area_percent_of_strongest": 8, "kinetic_energy_and_motion": "O 93%; bends AsO₄ groups"}, {"frequency_cm-1": 374, "symmetry": "A2", "area_percent_of_strongest": 2, "kinetic_energy_and_motion": "O 94%; bends AsO₄ groups"}, {"frequency_cm-1": 376, "symmetry": "B1", "area_percent_of_strongest": 13, "kinetic_energy_and_motion": "O 90%; bends AsO₄ groups"}, {"frequency_cm-1": 401, "symmetry": "B1", "area_percent_of_strongest": 1, "kinetic_energy_and_motion": "O 90%; stretches Bi–O"}, {"frequency_cm-1": 417, "symmetry": "A1", "area_percent_of_strongest": 8, "kinetic_energy_and_motion": "O 74%, As 25%; bends AsO₄ groups"}, {"frequency_cm-1": 429, "symmetry": "B2", "area_percent_of_strongest": "<1", "kinetic_energy_and_motion": "O 78%; bends AsO₄ groups"}, {"frequency_cm-1": 435, "symmetry": "A2", "area_percent_of_strongest": 5, "kinetic_energy_and_motion": "O 83%; bends AsO₄ groups"}, {"frequency_cm-1": 447, "symmetry": "B2", "area_percent_of_strongest": 2, "kinetic_energy_and_motion": "O 93%"}, {"frequency_cm-1": 477, "symmetry": "B2", "area_percent_of_strongest": "<1", "kinetic_energy_and_motion": "O 93%"}, {"frequency_cm-1": 479, "symmetry": "B1", "area_percent_of_strongest": "<1", "kinetic_energy_and_motion": "O 89%"}, {"frequency_cm-1": 495, "symmetry": "A2", "area_percent_of_strongest": 2, "kinetic_energy_and_motion": "O 97%; stretches Bi–O"}, {"frequency_cm-1": 534, "symmetry": "A1", "area_percent_of_strongest": 74, "kinetic_energy_and_motion": "O 96%; stretches Bi–O"}, {"frequency_cm-1": 568, "symmetry": "B2", "area_percent_of_strongest": "<1", "kinetic_energy_and_motion": "O 97%; stretches Bi–O"}, {"frequency_cm-1": 773, "symmetry": "B2", "area_percent_of_strongest": 5, "kinetic_energy_and_motion": "O 82%, As 18%; stretches As–O antisymmetrically"}, {"frequency_cm-1": 797, "symmetry": "A1", "area_percent_of_strongest": 29, "kinetic_energy_and_motion": "O 82%, As 18%; stretches As–O antisymmetrically"}, {"frequency_cm-1": 798, "symmetry": "B1", "area_percent_of_strongest": 5, "kinetic_energy_and_motion": "O 81%, As 19%; stretches As–O antisymmetrically"}, {"frequency_cm-1": 808, "symmetry": "A1", "area_percent_of_strongest": 10, "kinetic_energy_and_motion": "O 81%, As 19%; stretches As–O antisymmetrically"}, {"frequency_cm-1": 811, "symmetry": "B2", "area_percent_of_strongest": 3, "kinetic_energy_and_motion": "O 97%; stretches As–O"}, {"frequency_cm-1": 813, "symmetry": "A1", "area_percent_of_strongest": 100, "kinetic_energy_and_motion": "O 96%; stretches As–O"}, {"frequency_cm-1": 824, "symmetry": "A2", "area_percent_of_strongest": 1, "kinetic_energy_and_motion": "O 79%, As 21%; stretches As–O antisymmetrically"}, {"frequency_cm-1": 826, "symmetry": "B2", "area_percent_of_strongest": "<1", "kinetic_energy_and_motion": "O 81%, As 19%; stretches As–O antisymmetrically"}], "optical_modes_by_where_symmetry_allows_them": {"Raman": "13A2", "Raman and infrared": "16A1 + 12B1 + 16B2"}, "mean_electronic_permittivity": 3.54}, "structure": {"cell": {"a": 8.872, "b": 11.927, "c": 5.553}, "sites": [["Ca", "8b", 0.1973, 0.1061, 0], ["Bi", "4a", 0, 0.4099, 0.0096], ["As", "4a", 0, 0.1821, 0.4561], ["O", "4a", 0, 0.0522, 0.3276], ["O", "4a", 0, 0.1823, 0.7599], ["O", "8b", 0.1523, 0.4977, 0.7498], ["O", "8b", 0.1566, 0.2447, 0.344]], "relaxed_in": "r²SCAN", "starting_structure": "a measured one from the Crystallography Open Database"}, "ground_state": {"method": "r²SCAN", "program": "dft", "energy_above_hull_meV_per_atom": 0, "magnetic_order": "none"}, "notes_on_the_results": {"notes": ["The line at 139 cm⁻¹ is 78% as strong as the strongest, so the calculation's error could make them change places.", "In the vibration at 813 cm⁻¹, with the largest move of an atom taken as 0.1 Å, the first-order changes of length include +0.02 to +0.11 Å for As–O (1.69 to 1.71 Å long) and −0.07 to 0.00 Å for Ca–O (2.29 to 2.60 Å long, and changing most at 2.37).", "For the three strongest lines, the sites with at least 15% of the kinetic energy are: O4 (83%) in the A1 line at 813 cm⁻¹; Bi (81%) in the A1 line at 139 cm⁻¹; O3 (92%) in the A1 line at 534 cm⁻¹. An element's sites are numbered in the structure's order.", "Polar modes are given at their transverse frequencies, with only the Raman area that is scattered within about 15 cm⁻¹ of those. Their longitudinal and oblique waves scatter at other frequencies, up to 854 cm⁻¹, and are left out of the lines, the total and the shares.", "A separate calculation of its harmonic spectrum, by frozen waves, found no imaginary mode at its own wavevectors.", "The remaining notes are on the crystal's structure and ground state.", "Without spin–orbit coupling, a wide gap in r²SCAN of an oxide of Bi is typically within about 10% of the measured edge of absorption."]}, "run_times": {"this_property": ["r²SCAN DFPT Γ-point phonons, permittivity and Born charges with their ground state (20 atoms, 36 k-points, further k-points of its own for the field's response): 98 s on 4 vCPUs (AMD EPYC 9R45).", "r²SCAN DFPT Raman tensors and χ⁽²⁾ with their ground state (20 atoms, 3×3×3 k-mesh, 36-point k-mesh for the density and further k-points of its own for the field's response): 2.3 min on 16 vCPUs (AMD EPYC).", "Together these used 43 vCPU-minutes."]}}